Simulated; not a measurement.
{"title": "Diffusion of Cd through Ir, by vacancies", "series": ["Cd in elemental metals, on the host's site", "Guests in Ir, on the host's site"], "method": "Plane-wave PAW DFT in our DFT code, in a neutral periodic cell of the ideal crystal, of fixed size, at 0 K, with no zero-point energy or spin–orbit coupling. The learned potential PET-OMat-S 1.0 proposed starting structures, and gives none of the values. r²SCAN relaxed them with quicker settings: a 2×2×2 k-mesh, a smearing of 0.2 eV, coarser grids, larger cores for a host's late metals, and plane waves that fade out around 390 eV. r²SCAN's energies are single points at those structures, on a 6×6×6 mesh (interpolated from a coarser one) with that cutoff at 570 eV and a search for lower electronic and magnetic states, and are extrapolated from a smearing of 0.1 eV to none. PBEsol, RPBE and optB86b-vdW gave single points on the coarse mesh, with spin only where r²SCAN has moments and with those structures stretched to each one's own lattice, and take r²SCAN's correction for the mesh.", "search": "The potential found 4 forms and tried 17 paths between them. r²SCAN then made 5 relaxations, screened the saddles that could matter by single points, and made 3 climbing-image elastic bands, from bent starts. No saddle's vibrations were calculated. The search allows one vacancy, within 4.9 Å of the guest, and at most one host atom on a wrong site, so it leaves out clusters of vacancies. This is diffusion through the perfect lattice, while in a real film grain boundaries are often much faster.", "definitions": "The migration barrier is the highest saddle of the lowest path found on which the guest can travel without end, over the defect's lowest form. The pair has to travel as a whole, so the vacancy must also get round the guest, or leave it and come back. A binding energy is positive where the two attract. The activation energies are the highest saddle over the lone guest on its site, with and without the cost of making the vacancy, and hold at low temperature while few guests are paired. But where a vacancy costs less than the binding energy, most guests on these sites are paired in equilibrium, so the one with equilibrium vacancies counts from the pair, and equals the migration barrier. Clusters aren't allowed for. A guest that prefers another sort of site has to pay that difference too. A removed host atom joins the host. A relaxation volume is by how much the defect would swell a free crystal, and directions are on the conventional cell's three axes.", "known_errors": "Against measurements, the main method's activation energies were 7% off on average (0.23 eV, and at worst 32% too low, for Pt in Pt) for self-diffusion in 9 metals, and 6% off on average (0.22 eV, and at worst 17% too high, for Al in Zr) for 14 solutes in Ni, W, Ti and Zr. Differences between guests in one host were off by 0.28 eV, which is 74% of their mean size, and 10 of the 11 over 0.3 eV had the right sign. That misses our mark for the differences. The barrier wasn't checked apart from the other terms. In tests, a final mesh 1.6 times as dense moved 9 barriers by 0.01 eV on average (0.4% of their size, and 0.03 eV at most), and 21 vacancies' formation energies by 0.03 eV on average (1.4% of their size, and 0.13 eV at most). Cells of twice the size moved 14 barriers by 0.09 eV on average (3.0% of their size, and 0.39 eV at most), and 12 vacancies' formation energies by 0.07 eV on average (2.3% of their size, and 0.29 eV at most). VASP in our DFT code's place moved 7 barriers by 0.01 eV on average (0.3% of their size, and 0.02 eV at most), and 4 vacancies' formation energies by 0.01 eV on average (0.3% of their size, and 0.02 eV at most). The search can miss a lower path or form. Of 53 routes that a test searched again, twice as hard and with other potentials, 4 ended with a saddle or a resting form over 0.1 eV lower, and 2 with one that much higher, by up to 23% of the barrier. Binding energies are less sure in proportion. The denser mesh moved 7 of them by 0.03 eV on average (9% of their size, and 0.06 eV at most), and the larger cells moved 10 by 0.04 eV (10%, and 0.14 eV at most).", "host": {"name": "Ir", "structure": "face-centred cubic", "space_group": "Fm-3m (225)", "r²SCAN lattice constants, Å": [3.845, 3.845, 3.845], "r²SCAN bulk modulus, GPa": 377, "supercell": "108 sites, at least 11.53 Å from their images"}, "values": {"migration barrier, eV": {"r²SCAN": 2.57, "PBEsol": 2.71, "RPBE": 2.39, "optB86b-vdW": 2.51}, "vacancy's formation energy, eV": {"r²SCAN": 1.66, "PBEsol": 1.84, "RPBE": 1.48, "optB86b-vdW": 1.75}, "activation energy with equilibrium vacancies, eV": {"r²SCAN": 3.96, "PBEsol": 4.3, "RPBE": 3.62, "optB86b-vdW": 4.02}, "binding energy of the lowest pair, eV": {"r²SCAN": 0.27, "PBEsol": 0.26, "RPBE": 0.26, "optB86b-vdW": 0.25}, "activation energy at a fixed concentration of vacancies, eV": {"r²SCAN": 2.3, "PBEsol": 2.46, "RPBE": 2.13, "optB86b-vdW": 2.26}, "r²SCAN binding energy of a pair 4.71 Å apart, partly with the quicker settings, eV": -0.02, "the path's highest hop that moves the guest": {"in which": "the guest moves 2.38 Å", "its top over the lowest pair, eV": {"r²SCAN": 0.84, "PBEsol": 0.89, "RPBE": 0.76, "optB86b-vdW": 0.83}}, "directions": "That barrier is for travel in all three dimensions.", "agreement": "r²SCAN, PBEsol, RPBE and optB86b-vdW put the migration barrier from 2.39 to 2.71 eV, a spread of 12% of r²SCAN's value."}, "rates": {"about": "Each is log₁₀ of a rate in s⁻¹, as ν exp(−E/kT) with that functional's energy. ν is 3.2 THz, the frequency in a sine-shaped well of the limiting hop's r²SCAN height, length and mass. That leaves out the entropy and the number of equivalent hops, which can add two or more decades, and an error of 0.1 eV is 0.75 decades at 400 °C.", "one pair's passages over the highest saddle": {"100 °C": {"r²SCAN": -22.3, "PBEsol": -24.2, "RPBE": -19.8, "optB86b-vdW": -21.4}, "400 °C": {"r²SCAN": -6.8, "PBEsol": -7.8, "RPBE": -5.4, "optB86b-vdW": -6.3}, "800 °C": {"r²SCAN": 0.4, "PBEsol": -0.2, "RPBE": 1.3, "optB86b-vdW": 0.7}}, "one guest atom's, with equilibrium vacancies": {"100 °C": {"r²SCAN": -40.9, "PBEsol": -45.5, "RPBE": -36.3, "optB86b-vdW": -41.8}, "400 °C": {"r²SCAN": -17.1, "PBEsol": -19.7, "RPBE": -14.6, "optB86b-vdW": -17.6}, "800 °C": {"r²SCAN": -6.1, "PBEsol": -7.7, "RPBE": -4.5, "optB86b-vdW": -6.4}}}, "the lowest form, in r²SCAN": {"form": "The guest is on a site of Ir, 0.17 Å from its centre. Empty site: Ir (2.5 Å from the guest).", "guest's nearest atoms' distances, Å": {"Ir": [2.71, 2.71, 2.71, 2.71, 2.76, 2.76, 2.83, 2.83, 2.83, 2.83, 2.91]}, "guest's Bader charge, e": 0.6, "guest's Bader volume, Å³": 13.3, "guest's moment, μB": 0.0, "relaxation volume, Å³": -1.0, "atoms around the guest (x y z from it, Å)": "Ir 0.12 -1.85 1.98; Ir 0.12 -1.85 -1.98; Ir -1.85 0.12 1.98; Ir -1.85 0.12 -1.98; Ir 2.06 -1.84 0.00; Ir -1.84 2.06 0.00; Ir 2.06 0.12 -1.94; Ir 2.06 0.12 1.94; Ir 0.12 2.06 1.94; Ir 0.12 2.06 -1.94; Ir 2.06 2.06 0.00"}, "the highest saddle, in r²SCAN": {"on a hop in which": "an atom of Ir moves 2.6 Å", "that atom's nearest atoms' distances, Å": {"Ir": [2.48, 2.48, 2.49, 2.5, 2.89, 2.93, 2.94, 2.95]}, "guest's nearest atoms' distances, Å": {"Ir": [2.7, 2.71, 2.72, 2.73, 2.76, 2.77, 2.82, 2.82, 2.83, 2.85, 2.89, 3.44]}, "guest's Bader charge, e": 0.61, "guest's Bader volume, Å³": 12.9, "guest's moment, μB": 0.0, "relaxation volume, Å³": 2.3, "atoms around the guest (x y z from it, Å)": "Ir -1.87 0.03 -1.96; Ir 0.13 -1.84 1.98; Ir -1.86 0.11 1.98; Ir 0.25 -1.82 -2.02; Ir -1.85 2.05 -0.01; Ir 2.07 -1.84 0.00; Ir 2.06 0.11 1.93; Ir 0.11 2.06 1.93; Ir 0.10 2.05 -1.95; Ir 2.07 0.12 -1.95; Ir 2.03 2.05 -0.01; Ir -1.80 -2.76 -0.99"}, "path": {"about": "Energies here are r²SCAN's with the quicker settings, over form A, which is the lowest with the final ones. These hops can be repeated without end, and each round advances the guest by 1.36 Å along [0 1 1] on average.", "forms": {"A": {"energy, eV": 0.0, "form": "The guest is on a site of Ir, 0.17 Å from its centre. Empty site: Ir (2.5 Å from the guest)."}, "B": {"energy, eV": 0.29, "form": "The guest is on a site of Ir, 0.01 Å from its centre. Empty site: Ir (4.7 Å from the guest)."}}, "hops": [{"from": "A", "to": "B", "in which": "an atom of Ir moves 2.6 Å", "top, eV": 2.68}, {"from": "B", "to": "A", "in which": "an atom of Ir moves 2.6 Å", "top, eV": 2.68}, {"from": "A", "to": "A", "in which": "the guest moves 2.38 Å", "top, eV": 0.94}]}, "run_times": ["r²SCAN relaxation of the perfect supercell, in our DFT code (108 atoms): 62 s on 16 vCPUs (AMD EPYC).", "r²SCAN single points at the full cutoff, on the fine mesh with a search for lower electronic states, and on the coarse mesh, in our DFT code, 2 runs (107 to 108 atoms): 1,034 to 1,072 s each on 16 vCPUs (AMD EPYC).", "single points in PBEsol, RPBE, optB86b-vdW, in our DFT code, 2 runs (107 to 108 atoms): 226 to 270 s each on 8 vCPUs (AMD EPYC).", "relaxations of a reference crystal or molecule in each functional, in our DFT code, 4 runs (1 to 2 atoms): 8 to 29 s each on 8 vCPUs (AMD EPYC, AMD EPYC 9755).", "a search for forms and paths with the learned potential PET-OMat-S 1.0, which only proposes structures (107 atoms): 145 s on 8 vCPUs (AMD EPYC).", "a stretch of the search for the lowest path, which is many r²SCAN relaxations and elastic bands, in our DFT code (107 atoms): 63 s on one H100.", "r²SCAN single points at the full cutoff, on the fine mesh with a search for lower electronic states, and on the coarse mesh, in our DFT code, 4 runs (107 to 108 atoms): 49 to 57 s each on one H100.", "single points in PBEsol, RPBE, optB86b-vdW, in our DFT code, 2 runs (107 to 108 atoms): 14 to 24 s each on one H100.", "a search for single sites' forms with the learned potential PET-OMat-S 1.0, which only proposes structures, 2 runs (107 to 108 atoms): 49 to 73 s each on 4 vCPUs (AMD EPYC, Intel Xeon).", "r²SCAN relaxations of one site, in our DFT code, 2 runs (107 to 108 atoms): 74 to 82 s each on 8 vCPUs (AMD EPYC, AMD EPYC 9755)."]}